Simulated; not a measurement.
{"formula": "CrZn12", "space_group": "I4/mmm", "property": "plasma frequency and Fermi velocity", "method": {"name": "r²SCAN", "program": "The DFT code and BoltzTraP2 26.3.1", "known_error": "In our tests on 28 metals, its plasma frequencies missed the measured ones by 13% in the median and were mostly too high, most of all in the magnets Fe and FeSn, at 1.7 and 2.6 times the measured."}, "notes": ["BoltzTraP2 interpolated the bands from 714 irreducible k-points. The sums over the Fermi surface are at 300 K, without spin–orbit coupling. The plasma frequency is Drude's, unscreened. All electrons are taken to have one mean free path λ, which isn't calculated. Correlations that make electrons heavier are left out.", "These are the figures of the magnetic order that is given, and can change much with that order.", "The remaining notes are on the crystal's structure and ground state.", "r²SCAN puts the magnetic metals Cr, Fe and Co too low in energy beside many of their compounds, so one that has been made can seem unstable, most of all where that element is among its competing phases.", "r²SCAN can give a metal moments that are too large, or that the real one lacks, and can choose the wrong order."], "values": {"plasma_frequency_eV": 5.53, "rms_fermi_velocity_1e5_m_per_s": 8.98, "resistivity_times_mean_free_path_1e-16_ohm_m2": 15.4, "lowest_plasma_frequency_eV": 5.02, "highest_plasma_frequency_eV": 6.44, "resistivity_times_mean_free_path_along_best_axis_1e-16_ohm_m2": 12.1, "resistivity_times_mean_free_path_along_worst_axis_1e-16_ohm_m2": 17.9, "spin_polarisation_of_current_percent": -17}, "structure": {"cell": {"a": 8.636, "c": 5.065}, "sites": [["Cr", "2a", 0, 0, 0], ["Zn", "8f", 0.25, 0.25, 0.25], ["Zn", "8i", 0.349, 0, 0], ["Zn", "8j", 0.2859, 0.5, 0]], "relaxed_in": "r²SCAN", "starting_structure": "a guess, made by putting other elements into another crystal's structure, and relaxing or resizing it with learned potentials"}, "ground_state": {"method": "r²SCAN", "program": "dft", "energy_above_hull_meV_per_atom": 64, "magnetic_order": "ferromagnetic"}, "notes_on_the_results": {"notes": ["The plasma frequency is 5.02 eV in the ab plane and 6.44 along c, with a root mean square of 5.53.", "The resistivity times λ is 17.9 × 10⁻¹⁶ Ω m² in the ab plane and 12.1 along c, with a harmonic mean of 15.4.", "The mean plasma frequency is 3.57 eV for the majority spin and 4.23 eV for the minority spin, which add in squares. In these sums the two spins have 0.11 and 0.10 states per eV and atom, with root-mean-square velocities of 7.93 and 10.1 × 10⁵ m/s. With one relaxation time, the current's spin polarisation is 17%, in favour of the minority spin."]}, "run_times": {"this_property": ["r²SCAN single point with band energies, 7 runs (13 atoms, 640 k-points, spin-polarised): from 18 s (bands at 51 k-points) to 1.8 min (bands at 320 k-points) on 16 vCPUs, summing to 4.9 min.", "BoltzTraP2, band interpolation and Boltzmann transport, 4 runs (13 atoms, 15 bands): from 19 s (51 irreducible k-points) to 25 s (714 irreducible k-points) on 4 vCPUs (Intel Xeon), summing to 93 s.", "Together these used 84 vCPU-minutes."]}}